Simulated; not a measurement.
{"formula": "Mg3TiPt4", "space_group": "P4/mmm", "property": "electric field gradients and quadrupole couplings", "method": {"name": "r²SCAN", "program": "dft", "known_error": "These runs use the DFT code's usual PAW data, as the ground state did."}, "notes": ["The gradients are for atoms at rest. Vzz is the tensor's principal value of largest size. A coupling is the size of eQVzz/h, for the isotope's tabulated quadrupole moment Q (Stone, IAEA, INDC(NDS)-0833, 2021). A site's number counts its element's sites in the structure's order.", "Spin–orbit coupling is left out, which can move the gradients at and beside Pt. In our tests it moved some heavy elements' by next to nothing, and Bi's in Bi₂Se₃ by over half.", "The gradients are those of the magnetic state, whose order, uneven filling of the orbitals or slight distortion can give a site a gradient or an asymmetry that the structure's symmetry forbids. Where it makes a site's atoms differ, the largest is given. An NQR line leaves out the hyperfine field of that order, which would split it.", "The remaining notes are on the crystal's structure and ground state.", "r²SCAN can give a metal moments that are too large, or that the real one lacks, and can choose the wrong order."], "caution": "Some of these results are doubtful; see the notes after them.", "structure": {"cell": {"a": 2.944, "c": 14.304}, "sites": [["Mg", "1a", 0, 0, 0], ["Mg", "2g", 0, 0, 0.2461], ["Ti", "1b", 0, 0, 0.5], ["Pt", "2h", 0.5, 0.5, 0.1236], ["Pt", "2h", 0.5, 0.5, 0.3774]], "relaxed_in": "r²SCAN", "starting_structure": "a calculated one from the Alexandria database"}, "values": {"sites": {"Mg1": {"Vzz_1e21_V_per_m2": -0.53, "asymmetry": 0.0, "isotope": "25Mg", "quadrupole_coupling_size_MHz": 2.57, "highest_NQR_line_MHz": 0.772}, "Mg2": {"Vzz_1e21_V_per_m2": -0.37, "asymmetry": 0.0, "isotope": "25Mg", "quadrupole_coupling_size_MHz": 1.79, "highest_NQR_line_MHz": 0.536}, "Ti": {"Vzz_1e21_V_per_m2": 0.63, "asymmetry": 0.0, "isotope": "49Ti", "quadrupole_coupling_size_MHz": 3.76, "highest_NQR_line_MHz": 0.806}, "Pt1": {"Vzz_1e21_V_per_m2": 18.8, "asymmetry": 0.0, "Vzz_axis": "along c"}, "Pt2": {"Vzz_1e21_V_per_m2": 5.41, "asymmetry": 0.0, "Vzz_axis": "along c"}}}, "ground_state": {"method": "r²SCAN", "program": "dft", "energy_above_hull_meV_per_atom": 10, "magnetic_order": "ferromagnetic", "kind_of_order_is_decided_in_this_method": false}, "notes_on_the_results": {"notes": ["By Löwdin's projections in the DFT code, Pt1's d orbitals hold 9.40 electrons, and dxy + dx²−y² − (dxz + dyz)/2 − dz² is −0.07, with z along the axis of Vzz; Pt2's d orbitals hold 9.13 electrons, and dxy + dx²−y² − (dxz + dyz)/2 − dz² is −0.09, with z along the axis of Vzz. These counts move charge from anions to cations, so they compare only between sites with like neighbours, and to about 0.03 electron. A positive imbalance makes Vzz more positive, but uneven p orbitals, which aren't counted, often outweigh it.", "The gradient at Pt1 and Pt2 is what is left of large parts that cancel.", "At Mg1, Mg2 and Ti, a coarser mesh of k-points may change the gradient by up to a quarter, or by 0.04 × 10²¹ V/m² where it is small.", "We haven't compared a gradient at Pt1 and Pt2 with measurement, so the known error doesn't cover it.", "The remaining notes are on the crystal's structure and ground state.", "The magnetic order is undecided, since the lowest states are too close to rank with confidence."]}, "run_times": {"this_property": ["r²SCAN single point with electric field gradients (8 atoms, 3,136 k-points, spin-polarised): 81 s on 16 vCPUs (Intel Xeon).", "r²SCAN single point with electric field gradients on a coarser k-mesh as a check (8 atoms, 1,452 k-points, spin-polarised): 87 s on 4 vCPUs (Intel Xeon).", "r²SCAN single point (8 atoms, 784 k-points, spin-polarised): 91 s on 4 vCPUs (AMD EPYC).", "Together these used 33 vCPU-minutes."]}}